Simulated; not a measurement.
{"formula": "TiNb2B6", "space_group": "P6/mmm", "property": "optical response and colour of a metal", "method": {"name": "r²SCAN", "program": "dft", "known_error": "In our tests on 21 metals, its reflectance near 633 nm missed the measured one by 4 percentage points in the median, but by 19 to 28 in copper, TiN and AuAl₂, and in an earlier test by 38 in VN."}, "notes": ["The spectrum is that of independent particles, without local fields or spin–orbit coupling. The free electrons' damping isn't calculated, but taken as 0.1 eV. The transitions between bands are smeared by 0.1 eV, and their lifetimes, which would smooth peaks and dips, are left out.", "A reflectance is a flat surface's at normal incidence, and the colour is that of its mirror reflection in daylight. They and ε are means over polarisations. The film is free-standing and has that mean ε, and the sunlight is AM1.5G. The sphere is far smaller than the wavelength, and a value for a range is a mean over photon energy.", "The lowest plasmon is taken as the first energy at which ε₁ rises through zero with an ε₂ under 2, or under 5 if that zero is sharp. The strongest peak of energy loss can lie far higher. Over 8 eV ε₁ often grazes zero, so the plasmon can be many eV wide, and another zero could have counted. Its energy hasn't been tested against measurement."], "structure": {"cell": {"a": 5.338, "c": 3.281}, "sites": [["Ti", "1a", 0, 0, 0], ["Nb", "2c", "1/3", "2/3", 0], ["B", "6k", 0.3302, 0, 0.5]], "relaxed_in": "r²SCAN", "starting_structure": "a guess, made by putting other elements into a known structure and scaling its cell"}, "values": {"unscreened_plasma_energy_of_free_electrons_eV": 7.1, "least_unscreened_plasma_energy_over_polarisations_eV": 7.02, "polarisation_of_plasmon_and_onset": "none, as they are those of the mean ε", "lowest_plasmon_eV": 23.21, "interband_onset_eV": null, "reflectance_percent": {"450 nm": 43, "550 nm": 59, "633 nm": 65, "650 nm": 65}, "permittivity_at_633_nm": {"ε1": -10, "ε2": 17}, "interband_ε2": {"0.5 eV": 47, "0.75 eV": 38, "1 eV": 28, "1.25 eV": 24, "1.5 eV": 19, "2 eV": 16, "3 eV": 11, "5 eV": 10}, "plasmonic_quality_−ε1/ε2_at_633_nm": 0.59, "colour_CIELAB": {"L*": 81, "a*": 1, "b*": 15, "C*": 15}, "sunlight_absorbed_by_an_opaque_piece_percent": 33, "daylight_through_a_10_nm_film_percent": 31, "width_of_hyperbolic_range_eV": 0.0, "absorption_of_a_small_sphere_in_water_um2_per_um3": {"400 to 700 nm": 20, "700 to 1350 nm": 4.2}, "mean_interband_ε2_from_800_to_2500_nm": 30}, "ground_state": {"method": "r²SCAN", "program": "dft", "energy_above_hull_meV_per_atom": 0, "magnetic_order": "none"}, "notes_on_the_results": {"notes": ["The free electrons' plasma energy is 7.10 eV (7.0 across c and 7.3 along c). The mean ε₁ first rises through zero at 2.79 eV, but with an ε₂ of 10 that is too damped to count as a plasmon. The lowest zero that is sharp, or has little loss, is the plasmon at 23.21 eV.", "The mean ε₂ of the transitions between bands is already over 1 at 0.3 eV, the lowest energy that is looked at, so no onset is given. A clear window, in which it stays under 1 just above the plasmon, is looked for only where the plasmon lies under 5 eV.", "At 633 nm, depending on the polarisation, it reflects 63% across c and 69% along c, a contrast of 6 points.", "The absorption of a small sphere of it in water has no strong, clear peak between 0.5 and 5 eV, but rises to 41 μm² per μm³ by 5 eV. The sphere's plasmon needs ε₁ near −3.5 and a small ε₂.", "From 5.08 eV to 6.90 eV, ε₁ is negative for one polarisation and positive for another, and that is the widest of several such stretches. But to count as hyperbolic it has to be larger in size than ε₂ in both, and no such range is 0.05 eV wide. Within that stretch it comes nearest at 5.80 eV, where ε is 3.1 + 8.0i across c and −1.3 + 9.8i along c."]}, "run_times": {"this_property": ["r²SCAN single point with independent-particle optics (9 atoms, 832 k-points, 74 bands, k·p interpolation between the k-points): 41 s on 4 vCPUs (AMD EPYC)."]}}